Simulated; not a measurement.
{"fragment": "Mo(cyclo[C(CHCH3)CHCHCHCHCH])", "formula": "MoC8H9", "face": "Mo(321)", "about": "Part of a network of reactions for the thermal atomic layer deposition of Mo on itself. The slab was cut from the crystal at rev-vdW-DF2's lattice (a = 3.149 Å), and is 8.2 Å thick, with its lowest 45% of atoms held. It has narrow (110) terraces, between close-packed steps. In rev-vdW-DF2's tests of this slab with Cl, CO and an adatom, a finer k-mesh than the energies' moved an energy of adsorption by up to 0.02 eV (0.9%), a wider cell (where the site was the same) by 0.010 eV (0.5%), and more held layers by 0.007 eV (0.4%), where the percentages are of those energies' mean size.", "method": "Plane-wave PAW DFT. rev-vdW-DF2 made the structures and vibrations, from starts that learned potentials proposed, and r²SCAN+rVV10, optB88-vdW and RPBE are single points on those structures. optB88-vdW is close kin to rev-vdW-DF2, so their agreement shows little, and RPBE has no dispersion, so it binds large fragments too weakly. A star marks what is adsorbed. Each fragment is alone in its cell on a clean face, where a film that grows is crowded and rough. Energies are electronic, with no zero-point energy unless they say so. The slab is Mo66, with its lowest 30 atoms held, in a cell of 1.11 nm² by 25 Å, with a dipole correction. Its k-mesh is 2×2 shifted for structures and 3×3 for energies, which are extrapolated from a Gaussian smearing of 0.2 eV. Each energy had a search for lower electronic states. rev-vdW-DF2's also tested for a magnet, and the other methods have spin only where it found one. Free molecules and solids were relaxed in rev-vdW-DF2 too, in cells and meshes of their own, and each method has one cutoff for them and the slab. Atoms count as bonded within 1.22 times the sum of their covalent radii plus 0.1 Å, and hollows of different stacking aren't told apart. Wavenumbers are with the slab held still, so by the reduced mass the stretch of a bond to one of its atoms is too low, by up to about half where that atom is much the lighter.", "search": "The learned potential PET-MAD relaxed 112 starts, which were made by docking it at random sites. It then tried 96 changes to the lowest. Another learned potential relaxed 144 more starts. DFT relaxed 5 of the proposed structures.", "known_errors": ["Against 9 binding energies of H, O and small molecules on Ru, Rh and Ir, derived from measurements, the mean absolute error was 0.33 eV (29% of the mean size) in rev-vdW-DF2, 0.49 (43%) in r²SCAN+rVV10, 0.33 (29%) in optB88-vdW and 0.29 (25%) in RPBE. In rev-vdW-DF2, all of them were too strong. RPBE's error is mostly that of NH₃ and two alkanes, which it binds too weakly or not at all. In rev-vdW-DF2, 7 differences between them of over 0.2 eV (0.61 on average) were 25% off, and 100% had the right sign. So rev-vdW-DF2 missed our pass mark (0.2 eV and 25%, with differences under 50% off and 85% right in sign). Trends between faces are barely tested. No measured case had a halogen, a precursor or a large ligand, or was on Mo or a compound.", "In all 26 whole reactions that were checked against tabulated enthalpies (of metal halides, carbonyls and RuO₄), all four methods put the way from the gaseous precursor to the film too far uphill, by a mean 1.6 to 1.9 eV a molecule (47% to 57% of the mean size). Their spread doesn't show this error, and how it's shared among the steps is unknown.", "A random 75 early fragments were searched again, about three times as hard and from another seed. In rev-vdW-DF2 that found a state over 0.1 eV lower (3% of a mean formation energy) in 6 of them, by at most 0.8 eV. The larger ones among them had had about 50 to 65 starts on PET-MAD, where later ones have 112."], "first_starts_that_became_something_else_on_PET-MAD": {"Mo([CH3][CH]1[C]2[CH][CH][CH]1[CH][CH]2)*": 2, "Mo(cyclo[C(CH)CH(CH3)CH(CH)CHCH])*": 1, "Mo(cyclo[C(CHCH3)CCHCHCH])(CH)* + H*": 1, "Mo([CH3][CH][C]1[CH]2[CH]3[CH][CH]3[CH]12)*": 1}, "formation_energy_eV": {"reaction": "Mo(solid) + 8 CH4(g) → Mo(cyclo[C(CHCH3)CHCHCHCHCH])* + 11.5 H2(g)", "rev-vdW-DF2": 5.42, "r²SCAN+rVV10": 6.22, "optB88-vdW": 5.44, "RPBE": 7.98, "range": "2.56 eV, 41% of their mean size (0.80 eV without RPBE)", "signs": "agree"}, "in_rev-vdW-DF2": {"bonded": "Mo to 6 Mo; C to 2 Mo; C to 1 Mo", "bonds_to_the_slab_Å": {"Mo1–Mo(s)": [2.55, 2.67, 2.78, 2.93, 3.08, 3.08], "C6–Mo(s)": [2.31, 2.45], "C8–Mo(s)": [2.61]}, "own_bonds_Å": {"C2–C6": 1.53, "Mo1–C8": 2.36, "C6–C8": 1.49, "Mo1–C9": 2.38, "C8–C9": 1.44, "Mo1–C11": 2.35, "C9–C11": 1.42, "Mo1–C13": 2.34, "C11–C13": 1.42, "Mo1–C15": 2.37, "C13–C15": 1.42, "Mo1–C17": 2.33, "C8–C17": 1.44, "C15–C17": 1.42}, "bader_charge_e": -0.42, "bader_charges_e": {"Mo1": 0.4, "C2": 0.02, "C6": -0.32, "C8": -0.13, "C9": -0.14, "C11": -0.12, "C13": -0.12, "C15": -0.1, "C17": -0.12}, "work_function_eV": {"clean": 4.45, "with_it": 3.81}, "d_band_centre_of_the_bonded_atoms_when_clean_eV": -0.19, "largest_move_of_a_slab_atom_Å": 0.14, "wavenumbers_cm-1": "55 74 87 121 147 157 177 199 231 293 301 317 368 402 424 480 549 593 619 734 756 800 829 855 889 919 955 981 986 1006 1047 1096 1124 1129 1153 1234 1284 1354 1357 1381 1417 1428 1435 1448 1467 2632 2900 2974 2996 3068 3071 3083 3101 3114", "poses_and_their_eV_above_it_on_the_structures_mesh": [["Mo to 6 Mo; C to 2 Mo; C to 1 Mo", 0.0], ["Mo to 6 Mo; C to 1 Mo (×2); C to 3 Mo; C to 2 Mo (×3)", 0.08], ["Mo to 6 Mo; C to 2 Mo; C to 1 Mo", 0.11], ["Mo to 6 Mo; C to 2 Mo (×2); C to 1 Mo (×4)", 0.13], ["Mo to 6 Mo; C to 1 Mo (×3); C to 2 Mo (×2)", 0.28]], "structure_Å": "Mo1 0.00 0.00 0.88; C2 -0.68 -4.11 2.90; H3 -1.75 -3.86 2.75; H4 -0.45 -4.02 3.97; H5 -0.57 -5.16 2.60; C6 0.23 -3.23 2.05; H7 1.29 -3.61 2.13; C8 0.28 -1.78 2.41; C9 -0.91 -1.07 2.81; H10 -1.85 -1.62 2.92; C11 -0.89 0.33 3.03; H12 -1.82 0.85 3.28; C13 0.33 1.06 2.94; H14 0.34 2.13 3.11; C15 1.53 0.36 2.65; H16 2.48 0.90 2.60; C17 1.50 -1.02 2.34; H18 2.42 -1.54 2.06; Mo(s) -0.82 0.23 -1.51; Mo(s) 1.21 -1.65 -1.42; Mo(s) 0.16 2.64 -0.70; Mo(s) 2.16 0.77 -0.68; Mo(s) -2.75 -0.54 0.02; Mo(s) -0.72 -2.45 0.10; Mo(s) 1.16 -4.35 0.07"}, "run_times": ["a search for a fragment's poses with the learned potential PET-MAD (84 atoms): 554 s on 16 vCPUs (AMD EPYC).", "relaxations with a learned potential, and not DFT (84 atoms): 28 s on one shared H100.", "rev-vdW-DF2 relaxation of a slab, 6 runs (66 to 84 atoms): 29 to 565 s each on 16 vCPUs (AMD EPYC, Intel Xeon).", "rev-vdW-DF2 single point on a slab, with a search for lower electronic states, 4 runs (66 to 84 atoms): 16 to 705 s each on 16 vCPUs (AMD EPYC, Intel Xeon).", "r²SCAN+rVV10 single point on a slab, with a search for lower electronic states, 2 runs (66 to 84 atoms): 117 to 333 s each on 16 vCPUs (AMD EPYC).", "optB88-vdW single point on a slab, with a search for lower electronic states, 2 runs (66 to 84 atoms): 36 to 119 s each on 16 vCPUs (AMD EPYC, Intel Xeon).", "RPBE single point on a slab, with a search for lower electronic states, 2 runs (66 to 84 atoms): 34 to 66 s each on 16 vCPUs (AMD EPYC).", "rev-vdW-DF2 force constants of an adsorbate by finite differences in the DFT code, 3 runs (84 atoms): 854 to 1,960 s each on 16 vCPUs (AMD EPYC, Intel Xeon)."]}